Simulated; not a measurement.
{"formula": "Rb2NaTl3I6", "space_group": "C2/m", "property": "electric field gradients and quadrupole couplings", "method": {"name": "r²SCAN+rVV10", "program": "dft", "known_error": "In our tests on 74 crystals, 83 quadrupole couplings of various elements lay typically 10% from the measured ones, and within 25% four times in five, though small ones can be far off."}, "notes": ["The gradients are for atoms at rest. Vzz is the tensor's principal value of largest size. A coupling is the size of eQVzz/h, for the isotope's tabulated quadrupole moment Q (Stone, IAEA, INDC(NDS)-0833, 2021). A site's number counts its element's sites in the structure's order.", "Spin–orbit coupling is left out, which can move the gradients at and beside Tl and I. In our tests it moved some heavy elements' by next to nothing, and Bi's in Bi₂Se₃ by over half.", "We haven't compared a gradient at Tl1 and Tl2 with measurement, so the known error doesn't cover it.", "The remaining notes are on the crystal's structure and ground state.", "Without spin–orbit coupling, the gap in r²SCAN+rVV10 of a halide of Tl or Pb is typically about 10% too narrow.", "With spin–orbit coupling a gap in r²SCAN+rVV10 is usually too narrow, so it needn't be nearer the real one than the gap without."], "caution": "Some of these results are doubtful; see the notes after them.", "structure": {"cell": {"a": 8.606, "b": 14.754, "c": 8.551, "beta": 109.41}, "sites": [["Rb", "4g", 0, 0.3367, 0], ["Na", "2a", 0, 0, 0], ["Tl", "2d", 0, 0.5, 0.5], ["Tl", "4h", 0, 0.1748, 0.5], ["I", "4i", 0.2234, 0, 0.7404], ["I", "8j", 0.233, 0.1541, 0.2418]], "relaxed_in": "r²SCAN+rVV10", "starting_structure": "a calculated one from the Alexandria database"}, "values": {"sites": {"Rb": {"Vzz_1e21_V_per_m2": -0.46, "asymmetry": 0.78, "isotope": "87Rb", "quadrupole_coupling_size_MHz": 1.49, "highest_NQR_line_MHz": 0.814}, "Na": {"Vzz_1e21_V_per_m2": 0.23, "asymmetry": 0.48, "isotope": "23Na", "quadrupole_coupling_size_MHz": 0.578, "highest_NQR_line_MHz": 0.3}, "Tl1": {"Vzz_1e21_V_per_m2": 6.4, "asymmetry": 0.73}, "Tl2": {"Vzz_1e21_V_per_m2": -3.16, "asymmetry": 0.79}, "I1": {"Vzz_1e21_V_per_m2": -2.55, "asymmetry": 0.25, "Vzz_axis": "at 80° to its shortest bond (to Na)", "isotope": "127I", "quadrupole_coupling_size_MHz": 42.4, "highest_NQR_line_MHz": 12.6}, "I2": {"Vzz_1e21_V_per_m2": 3.09, "asymmetry": 0.93, "Vzz_axis": "at 23° to its shortest bond (to Na)", "isotope": "127I", "quadrupole_coupling_size_MHz": 51.4, "highest_NQR_line_MHz": 13.7}}}, "ground_state": {"method": "r²SCAN+rVV10", "program": "dft", "energy_above_hull_meV_per_atom": 27, "magnetic_order": "none"}, "notes_on_the_results": {"notes": ["By Löwdin's projections, I1's p orbital along the axis of Vzz holds 1.84 electrons, and the two across it 1.82 each on average; I2's p orbital along the axis of Vzz holds 1.83 electrons, and the two across it 1.83 each on average. These counts move charge from anions to cations, so they compare only between sites with like neighbours, and to about 0.03 electron. In our tests an imbalance of under 0.2 electron followed the gradient poorly.", "Where the asymmetry is near 1, Vzz's sign and axis say little."]}, "run_times": {"this_property": ["r²SCAN+rVV10 single point with electric field gradients (12 atoms, 84 k-points): 17 s on 16 vCPUs (Intel Xeon).", "r²SCAN+rVV10 single point (12 atoms, 84 k-points): 17 s on 16 vCPUs (Intel Xeon).", "Together these used 9.1 vCPU-minutes."]}}